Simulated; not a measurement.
{"formula": "Cu6AuZn5", "space_group": "Immm", "property": "Bader charges", "method": {"name": "r²SCAN, with Bader's analysis of the density", "program": "our DFT code", "known_error": "In our tests on over 100 crystals, our DFT code's and VASP's mean charges of an element differed by 0.01 e in the median, and by about 0.3 e at most, in perchlorates, where our DFT code's match a calculation with all the electrons."}, "notes": ["Sites are numbered by element in the order of the structure's list, and are given only where an element's atoms differ by 0.05 e or more.", "A Bader charge is not an oxidation state: in a salt it's usually smaller, and in an alloy it also counts how the atoms share the space.", "Our own script averages the atoms' charges, and gives any maximum of the density on a bond between two like atoms of a non-metal or metalloid to those atoms.", "Electrons between the atoms, as in an electride, count as an atom's unless the density has a maximum there.", "The values leave out spin–orbit coupling."], "values": {"mean_charges_e": {"Cu": -0.07, "Au": -0.72, "Zn": 0.23}, "charges_of_unlike_sites_e": {"Cu1": -0.02, "Cu2": -0.09, "Zn1": 0.18, "Zn2": 0.31, "Zn3": 0.16}, "mean_basin_volumes_Å3": {"Cu": 12.4, "Au": 18.9, "Zn": 12.1}}, "structure": {"cell": {"a": 3.949, "b": 6.564, "c": 11.859}, "sites": [["Cu", "4g", 0, 0.2716, 0], ["Cu", "8l", 0, 0.2382, 0.3296], ["Au", "2b", 0, 0.5, 0.5], ["Zn", "2c", 0.5, 0.5, 0], ["Zn", "4i", 0, 0, 0.1618], ["Zn", "4j", 0.5, 0, 0.3276]], "relaxed_in": "r²SCAN", "starting_structure": "a calculated one from the Alexandria database"}, "ground_state": {"method": "r²SCAN", "program": "our DFT code", "energy_above_hull_meV_per_atom": 13, "magnetic_order": "none"}, "run_times": {"this_property": ["Our DFT code, r²SCAN single point with Bader charges (12 atoms, 540 k-points): 54 s on 4 vCPUs (AMD EPYC)."]}}